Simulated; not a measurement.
{"film": "amorphous In–Ga–Zn oxide (In:Ga:Zn = 1:1:2)", "defect": "an oxygen vacancy", "series": "Oxygen vacancies in amorphous In–Ga–Zn oxide (In:Ga:Zn = 1:1:2), from site to site", "method": "Plane-wave PAW DFT in our DFT code, at the one k-point (¼, ¼, ¼) and at the film's own fixed lattice. r²SCAN found the structures, with the middle of a smooth cutoff at 330 eV in the searches and then at 540 eV. HSE06, DD-PBE0 and HISS are single points at those structures, at 510 eV. DD-PBE0 has 1/ε∞ = 0.28 of exact exchange, by the film's calculated ε∞, and HISS is a double range-separated hybrid. An even number of electrons was relaxed without spin, and then tested for a lower magnetic state in r²SCAN, but in the hybrids only at saddles with a narrow gap. \"HSE06, relaxed\" is no single point, but has each structure converged again in HSE06. At each charge DFT relaxed starting structures about the site, and for a full shell that stayed there a learned potential proposed more. The lowest form at the site was taken, which needn't be the lowest in the cell. Where hops were searched, it then settled, step by step, into any lower minimum that it reaches with its electrons kept, either over less than 0.2 eV or, if that minimum is no hop away, by a way no higher than its lowest hop. Values are for the settled form unless they say otherwise. A vacancy lies at that O site of the perfect film which is left over when all O are matched to those by the least movement, so it can move while trapped electrons stay on some of the same metals. An ionised one often settles at another site, and its main level then includes that move. Annealing, which wasn't done, would let an ionised one find lower sites and the glass close up further about it, and so raise its levels. A formation energy has the Fermi level at the conduction edge, counts O from ½O₂ and H from ½H₂ at rest, and has Kumagai and Oba's correction for a charge's images. A level (q/q′) is the Fermi level at which those charges tie. Levels are counted from the same method's conduction edge in the perfect cell, with its atoms at rest, so a negative one is in the gap and a positive one in the band. That edge is at Γ, from a 2×2×2 mesh. Electrons that spread over more than a quarter of the atoms are the band's, and give no value. Atoms' shares and charges, lengths and harmonic wavenumbers are r²SCAN's. A free energy adds the ideal gas and three modes for each atom that comes or goes, and no other change in the film's vibrations or edges. To see whether the glass itself had relaxed, each full shell's form was undone, with any missing O put back in the best of up to 25 holes. A form one hop away wasn't, and may include such a gain. It's the end of one of the lowest few hops, and others may end lower. In, Ga and Zn count as bonded to O within 2.65, 2.35 and 2.5 Å, and to H within 2.45, 2.2 and 2.25. A bond to O is broken or made if it passes that by 0.15 Å on both sides. Coordinates are in Å from the O, the vacant site, the H or the middle of two H.", "film's_making": "The film is modelled by 8 cubic, periodic and stoichiometric cells of 162 atoms, with no surface and no hydrogen of their own. A learned potential cooled each from a melt, at 30 K/ps from 1,900 to 700 K, at no pressure. Most compositions were cooled more slowly, but those like this one then tend to crystallise. r²SCAN relaxed the cells to zero pressure, though a cube keeps a shear stress of about 1 GPa, and aged them: it put a vacancy (neutral, and +2) or a proton at each O, or a hydride beside each metal atom, relaxed, undid that and relaxed again, and kept any form that was over 0.04 eV lower with no O–O or metal–metal bond. A wider search can still find lower ones. A sputtered or ALD film isn't made so, and its structure may differ.", "known_errors": "At 34 sites r²SCAN's search was repeated with twice the effort and another seed. Of their 60 forms, 49 kept their energy within 0.05 eV. Seven came out lower, by up to 0.4 eV (about 30% of r²SCAN's gap), and four higher, by up to 0.75. Forms in five compositions were relaxed again in cells eight times as large, in r²SCAN at the lower cutoff and with no new search. Some bare vacancies then gave their electrons to the band, and fell by 0.4 to 1.5 eV (30% of r²SCAN's gap or more), so the small cell can hold forms that a film wouldn't. They were all three neutral ones whose filled level lay within 0.3 eV of the conduction edge, three of 13 from there to 0.7, and seven of nine at +1 within 0.6, but none of 13 deeper forms. With electrons kept at the defect, 39 levels moved by 0.05 eV (root mean square; 4% of that gap), and 81 formation energies by 0.06, but 20 others, in which more than five atoms move over 0.5 Å, by 0.18 (15%). At the same structures, 16 r²SCAN levels differed in VASP by 0.04 eV, and 40 formation energies by 0.07 (root mean squares; 3 and 5% of the gap). From each method's conduction edge, 29 levels lay on average 0.57 eV higher in r²SCAN than in the RPA with G₀W₀'s edge, and 0.40 higher in HSE06 (19 and 14% of G₀W₀'s gap). DD-PBE0's and HISS's differed from the RPA's by 2 and 5% of it (root mean squares), though their gaps are 17% wider. Where the ionised vacancy barely stays at its site, how far it settles depends on the search. ", "lab_check": "We found no measured thermodynamic level or formation energy of this defect in an amorphous film, so those and their trends with composition are unchecked. In crystalline ZnO, each method makes the vacancy deep, with no stable +1 charge, as is observed. Its filled level's depth there was 32% (1.0 eV) less than its absorption peak's energy in HSE06, which misses our bar of 0.8 eV, and 9 to 11% less in DD-PBE0 and HISS. With no bar set, 53 neutral vacancies' filled levels in amorphous InGaZnO₄ were compared with the mean optical depths of states in two sorts of transistor, which were put down to vacancies only by comparison with DFT. On average HSE06's were 17 and 31% too shallow, DD-PBE0's 36 and 13% too deep, and HISS's within 15%. HSE06's gap of amorphous InGaZnO₄ is 21% under measured ones, and DD-PBE0's and HISS's are 8 to 9% over.", "cell": {"atoms": "In18 Ga18 Zn36 O90", "side_Å": 12.91, "film's_density_g/cm³": 5.67}, "site": "cell 7, site 108 (GaZn2), an O that was chosen at random, apart from its cell's others, but its defect then led to a lower form of the cell, in which it needn't be a typical one", "that_O_in_the_perfect_film": {"its_metals_(and_how_many_O_each_has)": "Ga at 1.82 Å (4 O), Zn at 1.95 Å (4 O), Zn at 1.97 Å (4 O)", "Bader_charge_e": -1.3, "electron's_potential_energy_over_the_mean_at_O_eV": 0.3, "atoms_within_3.5_Å_xyz": "O 0.00 0.00 0.00; Ga -0.01 -1.13 -1.42; Zn -1.08 0.65 1.49; Zn 0.16 1.91 -0.47; O -0.44 2.56 1.35; O -1.47 2.18 -1.45; O -0.70 -0.22 -2.91; O -1.11 -2.57 -1.19; O 1.61 -1.83 -2.11; Ga -2.18 0.75 -2.31; O -0.96 -0.44 3.11; O 1.79 2.76 -0.86; Zn -2.35 -2.43 0.45; O 1.67 -1.61 2.50; O 3.38 -0.49 -0.02; Zn 2.64 -2.05 0.89; O -3.25 -0.33 -1.23"}, "cell's_gap_eV": {"r²SCAN": 1.54, "HSE06": 2.66, "DD-PBE0": 3.65, "HISS": 3.57, "HSE06, relaxed": 2.69}, "calculated_static_permittivity_in_the_correction": 11.5, "charges": [{"charge": "+2", "starting_structures": "28, of which 6 went to another place or bonding", "film's_change": {"furthest_move": "Ga by 1.24 Å", "move_over_0.5_Å": "1 Ga, 8 Zn, 5 O and 1 In", "bonds_broken": "2 In–O and 5 Zn–O", "bonds_made": "2 In–O, 2 Ga–O and 6 Zn–O"}, "atoms_within_3.5_Å_xyz": "Zn -0.04 2.37 -0.21; Zn -1.64 0.77 1.79; O -1.30 2.10 -1.55; O -0.64 2.44 1.56; O -0.95 -2.55 -1.16; O 1.40 -1.43 2.19; Ga -0.09 -1.70 -2.52; Zn -2.24 -2.18 0.30; Ga -2.10 0.71 -2.42; O -3.11 -0.30 -1.26; O -0.76 -0.22 -3.32; O 1.63 2.92 -0.82; O -3.03 -0.84 1.45; Ga -0.18 -1.91 2.91", "formation_energy_eV": {"r²SCAN": 3.8, "HSE06": 3.99, "DD-PBE0": 4.84, "HISS": 4.87, "HSE06, relaxed": 4.05}, "of_which_the_images'_correction_in_r²SCAN_eV": 0.4, "a_lower_form_one_hop_away": {"hop": "the vacancy moves", "barrier_in_r²SCAN_eV": 0.97, "formation_energy_eV": {"r²SCAN": 3.58, "HSE06": 3.72, "DD-PBE0": 4.57, "HISS": 4.53, "HSE06, relaxed": 3.79}}}, {"charge": "+1", "starting_structures": "4, of which 1 gave electrons to the conduction band", "trapped_electrons": {"of_the_highest_filled_level": "Ga with 3 O has 34% (and gains 0.54 e), Zn with 3 O has 11% (and gains 0.12 e)", "closest_of_those_metals": "Ga–Zn at 3.41 Å, against 3.19 in the perfect film"}, "film's_change": {"furthest_move": "Zn by 1.08 Å", "move_over_0.5_Å": "3 Zn, 3 O and 1 In", "bonds_broken": "2 In–O and 4 Zn–O", "bonds_made": "2 In–O and 5 Zn–O"}, "trapped_electrons'_Kohn–Sham_level_eV": {"r²SCAN": -0.78, "HSE06": -1.38, "DD-PBE0": -2.28, "HISS": -1.96, "HSE06, relaxed": -1.33}, "formation_energy_eV": {"r²SCAN": 4.25, "HSE06": 4.3, "DD-PBE0": 4.74, "HISS": 4.87, "HSE06, relaxed": 4.31}, "of_which_the_images'_correction_in_r²SCAN_eV": 0.11}, {"charge": "0", "starting_structures": "25", "trapped_electrons": {"of_the_highest_filled_level": "Ga with 3 O has 22% (and gains 0.73 e), Zn with 3 O has 17% (and gains 0.40 e)", "closest_of_those_metals": "Ga–Zn at 2.58 Å, against 3.19 in the perfect film"}, "film's_change": {"furthest_move": "Zn by 0.89 Å", "move_over_0.5_Å": "2 Zn and 2 O", "bonds_broken": "3 Zn–O", "bonds_made": "2 Zn–O"}, "atoms_within_3.5_Å_xyz": "Zn 0.17 1.53 -0.45; Ga 0.09 -0.89 -1.35; Zn -1.31 0.61 1.51; O -0.41 2.40 1.33; O -0.94 -2.45 -1.18; O -1.41 2.11 -1.46; O -0.67 -0.22 -2.99; O 1.66 -1.76 -2.06; O 1.72 2.66 -0.80; O -2.82 -0.93 1.38; O 1.56 -1.54 2.45; Zn -2.20 -2.44 0.33; Ga -2.14 0.76 -2.43; O -0.94 -0.47 3.17", "trapped_electrons'_Kohn–Sham_level_eV": {"r²SCAN": -0.93, "HSE06": -1.6, "DD-PBE0": -2.49, "HISS": -2.15, "HSE06, relaxed": -1.61}, "formation_energy_eV": {"r²SCAN": 3.91, "HSE06": 3.73, "DD-PBE0": 3.79, "HISS": 4.1, "HSE06, relaxed": 3.72}, "a_lower_form_one_hop_away": {"hop": "the vacancy moves", "barrier_in_r²SCAN_eV": 2.2, "formation_energy_eV": {"r²SCAN": 3.66, "HSE06": 3.47, "DD-PBE0": 3.53, "HISS": 3.85, "HSE06, relaxed": 3.46}}}], "level_(+2/0)_from_the_conduction_edge_eV": {"r²SCAN": 0.06, "HSE06": -0.13, "DD-PBE0": -0.52, "HISS": -0.39, "HSE06, relaxed": -0.17}, "that_level_with_the_lower_forms_one_hop_away_eV": {"r²SCAN": 0.04, "HSE06": -0.13, "DD-PBE0": -0.52, "HISS": -0.34, "HSE06, relaxed": -0.16}, "stable_charge_at_the_conduction_edge,_before_any_hop": {"r²SCAN": "+2", "HSE06": "0", "DD-PBE0": "0", "HISS": "0", "HSE06, relaxed": "0"}, "those_methods_agree_on_it": false, "levels_with_every_charge_at_the_chosen_site_eV": {"(+2/+1)": {"r²SCAN": 0.45, "HSE06": 0.3, "DD-PBE0": -0.1, "HISS": 0.0, "HSE06, relaxed": 0.26}, "(+1/0)": {"r²SCAN": -0.34, "HSE06": -0.56, "DD-PBE0": -0.95, "HISS": -0.78, "HSE06, relaxed": -0.59}}, "correlation_energy_U_there,_the_second_electron's_level_less_the_first's_eV": {"r²SCAN": -0.79, "HSE06": -0.86, "DD-PBE0": -0.84, "HISS": -0.78, "HSE06, relaxed": -0.85}, "notes": ["Adding this defect and undoing it lowered the cell by 0.49 eV in r²SCAN, so the search began again from the lower cell, in which the chosen O may have moved, and all values are counted from that.", "At charge 0, the film doesn't go back once the defect is undone, but in r²SCAN stays 0.05 eV over where it began."], "note_on_the_runs": "A run of rough relaxations has up to four, with the time of all and the steps of the longest.", "run_times": ["rough r²SCAN relaxations of a search, in our DFT code, 73 runs (161 to 162 atoms): 47 to 926 s each on 8 vCPUs (AMD EPYC).", "relaxations with a learned potential, and not DFT, 4 runs (161 atoms): 3 to 6 s each on one shared H100.", "r²SCAN relaxation and single point, in our DFT code, 6 runs (161 to 162 atoms): 209 to 460 s each on 8 vCPUs (AMD EPYC).", "single points in HSE06, DD-PBE0, HISS, with the search for lower states, in our DFT code, 4 runs (161 to 162 atoms): 40 to 142 s each on one H200.", "HSE06 relaxation and single point, in our DFT code, 4 runs (161 to 162 atoms): 25 to 54 s each on one H200.", "rough r²SCAN relaxations of a search, in our DFT code (161 atoms): 451 s on 4 vCPUs (Intel Xeon).", "the molecule O₂ in each method, in our DFT code (2 atoms): 54 s on one H200.", "r²SCAN force constants by finite differences, in our DFT code (162 atoms): 212 s on 8 vCPUs (AMD EPYC).", "single points in r²SCAN, HSE06, DD-PBE0, HISS, with the search for lower states, in our DFT code (162 atoms): 127 s on one H200.", "single points in HSE06, with the search for lower states, in our DFT code (162 atoms): 34 s on one H200.", "r²SCAN relaxation and single point, in our DFT code (162 atoms): 19 s on one H200."]}